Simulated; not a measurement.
{"formula": "Y3Au3Sb4", "space_group": "I-43d", "property": "point defect", "of": {"defect": "Au vacancy"}, "method": {"name": "HSE06 supercell at one k-point, with the atoms held where r²SCAN left them after a search in PBEsol, and corrected for its size", "program": "VASP 6.6.1, with our DFT code for the band gap and the permittivities, and pydefect 0.10.1 for the correction"}, "notes": ["Charges from +1 to −1 were calculated, in a supercell of 60 atoms whose images lie 9.9 Å apart. There, at one mean-value k-point, away from Γ, VASP relaxed five defect structures with PBEsol, and then, with r²SCAN, the best at each charge that the defect held. A relaxation stops, often at its first step in the second functional, once it is predicted to gain under 4 meV more in the first or 8 meV in the second, and that gain is counted. One that runs out of steps may have up to 50 meV left. The size correction (after Kumagai and Oba) uses a static permittivity of 31.", "A shallow level's depth isn't the hybrid's own, since the model takes its mass and permittivity from the study in r²SCAN."], "caution": "Some of these results are doubtful; see the notes after them.", "structure": {"cell": {"a": 9.908}, "sites": [["Y", "12a", 0.375, 0, 0.25], ["Au", "12b", 0.875, 0, 0.25], ["Sb", "16c", 0.0867, 0.0867, 0.0867]], "relaxed_in": "r²SCAN", "starting_structure": "a measured one from the Crystallography Open Database"}, "values": {"host_band_gap_eV": 0.97, "stable_charges": [0, -1], "transition_levels": [{"charges": "0/-1", "above_valence_band_eV": 0.01, "below_conduction_band_eV": 0.96, "kind": "shallow acceptor"}]}, "ground_state": {"method": "r²SCAN", "program": "our DFT code", "energy_above_hull_meV_per_atom": 0, "magnetic_order": "none"}, "notes_on_the_results": {"notes": ["VASP then ran HSE06 on two of the defect's structures and on the perfect cell, with the atoms held. Those are the states that were stable in r²SCAN or might become so, and the hybrid hasn't tested any other charge. The valence-band top is the perfect cell's highest level, moved by r²SCAN's step from its k-point to the true top, and the gap of 1.0 eV is HSE06's by our DFT code. These values leave out spin–orbit coupling, which narrows the ground state's gap by 0.07 eV.", "As the Fermi level rises through the gap, the defect's charge goes from 0 to −1. (0/−1) is shallow: no deeper state of its hole was found, and a hydrogen-like model with a calculated band mass of 0.85 free-electron masses binds it by roughly 0.012 eV. No positive state was found to be stable in the gap.", "Counting from the valence-band top, the study from r²SCAN's energies, in the same gap, has (0/−1) shallow, about 0.012 eV from the valence-band top by a hydrogen-like model.", "At a charge of −1, its 4 nearest Sb (at first 2.78 Å away) move about 0.15 Å inwards, and its 4 nearest Y (at first 3.03 Å away) move about 0.15 Å inwards.", "In HSE06 some of the charge is in a band at a charge of 0, so that state is left out.", "These further numbers aren't settled. A state at a charge of 0 isn't counted, since some of the charge is in a band. If it is counted, then by HSE06's own states, at 0 and −1, (0/−1) lies 0.16 eV above the valence-band top. The energy of so spread a hole depends on the cell. At its one k-point, the perfect crystal's highest filled level lies 0.10 eV below the valence-band top, and the hole gains up to 0.09 eV by exchange with itself.", "The remaining notes are on the crystal's structure and ground state.", "Without spin–orbit coupling, a narrow gap in r²SCAN of a compound of Sb, Te, Hg or Tl can be too wide as well as too narrow."], "on_the_method": {"known_error": "This sort of defect wasn't checked systematically, but donors' levels deeper than 0.1 eV were 0.3 eV from measured ones on average, and anion vacancies' 0.5 eV."}}, "run_times": {"this_property": ["Our DFT code, r²SCAN single point (20 atoms, 3×3×3 k-mesh): 10 s on 4 vCPUs (AMD EPYC).", "Our DFT code, HSE06 single point with band energies (20 atoms, 32 k-points, bands at 1 k-point): 2.7 min on 16 vCPUs (AMD EPYC).", "Our DFT code, r²SCAN single point with band energies (20 atoms, 32 k-points, bands at 4 k-points): 15 s on 4 vCPUs (AMD EPYC).", "Our DFT code, r²SCAN DFPT Γ-point phonons, permittivity and Born charges with their ground state (20 atoms, 4×4×4 k-mesh, further k-points of its own for the field's response): 4.9 min on 16 vCPUs (AMD EPYC).", "pydefect, finite-size charge corrections, 5 runs: 2 to 3 s each on 4 vCPUs (AMD EPYC), summing to 12 s.", "Its runs, timed or not, include those on the perfect crystal, and the semilocal search for the defect's structures."]}}